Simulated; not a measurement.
{"fragment": "CHCHC(CHC)CHCH", "formula": "C7H5", "face": "Ni(111)", "about": "Part of a network of reactions for the thermal atomic layer deposition of Ni on itself. The slab was cut from the crystal at rev-vdW-DF2's lattice (a = 3.497 Å), and is 6.1 Å thick, with its lowest 50% of atoms held. It's a magnet in rev-vdW-DF2, with up to 0.7 μB on an atom, and the learned potentials that proposed its structures take no spin. In rev-vdW-DF2's tests of this slab with Cl, CO and an adatom, a finer k-mesh than the energies' moved an energy of adsorption by up to 0.01 eV (0.8%), a wider cell (where the site was the same) by 0.007 eV (0.4%), and more held layers by 0.01 eV (0.6%), where the percentages are of those energies' mean size. r²SCAN+rVV10 makes the clean slab a stronger magnet than rev-vdW-DF2 does (0.81 μB an atom against 0.65), and can stand apart on it: counted from CH₄ and H₂, it puts a C atom 0.48 eV higher, against at most 0.13 on the pure metals without spin.", "method": "Plane-wave PAW DFT. rev-vdW-DF2 made the structures and vibrations, from starts that learned potentials proposed, and r²SCAN+rVV10, optB88-vdW and RPBE are single points on those structures. optB88-vdW is close kin to rev-vdW-DF2, so their agreement shows little, and RPBE has no dispersion, so it binds large fragments too weakly. A star marks what is adsorbed. Each fragment is alone in its cell on a clean face, where a film that grows is crowded and rough. Energies are electronic, with no zero-point energy unless they say so. The slab is Ni64, with its lowest 32 atoms held, in a cell of 0.85 nm² by 22.5 Å, with a dipole correction. Its k-mesh is 2×2 shifted for structures and 3×3 shifted for energies, which are extrapolated from a Gaussian smearing of 0.2 eV. Each energy had a search for lower electronic states. rev-vdW-DF2's also tested for a magnet, and the other methods have spin only where it found one. Free molecules and solids were relaxed in rev-vdW-DF2 too, in cells and meshes of their own, and each method has one cutoff for them and the slab. Atoms count as bonded within 1.22 times the sum of their covalent radii plus 0.1 Å, and hollows of different stacking aren't told apart. Wavenumbers are with the slab held still, so by the reduced mass the stretch of a bond to one of its atoms is too low, by up to about half where that atom is much the lighter.", "search": "The learned potential PET-MAD relaxed 112 starts, which were made by docking it at random sites. It then tried 96 changes to the lowest. Another learned potential relaxed 144 more starts. DFT relaxed 4 of the proposed structures.", "known_errors": ["Against 9 binding energies of H, O and small molecules on Ru, Rh and Ir, derived from measurements, the mean absolute error was 0.33 eV (29% of the mean size) in rev-vdW-DF2, 0.49 (43%) in r²SCAN+rVV10, 0.33 (29%) in optB88-vdW and 0.29 (25%) in RPBE. In rev-vdW-DF2, all of them were too strong. RPBE's error is mostly that of NH₃ and two alkanes, which it binds too weakly or not at all. In rev-vdW-DF2, 7 differences between them of over 0.2 eV (0.61 on average) were 25% off, and 100% had the right sign. So rev-vdW-DF2 missed our pass mark (0.2 eV and 25%, with differences under 50% off and 85% right in sign). Trends between faces are barely tested. No measured case had a halogen, a precursor or a large ligand, or was on Mo or a compound.", "A random 75 early fragments were searched again, about three times as hard and from another seed. In rev-vdW-DF2 that found a state over 0.1 eV lower (3% of a mean formation energy) in 6 of them, by at most 0.8 eV. The larger ones among them had had about 50 to 65 starts on PET-MAD, where later ones have 112."], "first_starts_that_became_something_else_on_PET-MAD": {"cyclo[C(CHC)CHCHCHCH]*": 6, "cyclo[C(CHCH)CHCCHCH]*": 5, "CHCHC(CCH)CHC* + H*": 4, "cyclo[C(CHCH)2CCH]*": 1, "others": 2}, "formation_energy_eV": {"reaction": "7 CH4(g) → CHCHC(CHC)CHCH* + 11.5 H2(g)", "rev-vdW-DF2": 7.54, "r²SCAN+rVV10": 8.35, "optB88-vdW": 7.76, "RPBE": 10.41, "range": "2.87 eV, 34% of their mean size (0.81 eV without RPBE)", "signs": "agree"}, "in_rev-vdW-DF2": {"bonded": "C to 3 Ni (×3); C to 1 Ni (×4)", "bonds_to_the_slab_Å": {"C1–Ni(s)": [1.8, 1.85, 1.96], "C2–Ni(s)": [2.0], "C4–Ni(s)": [2.32], "C5–Ni(s)": [2.06], "C7–Ni(s)": [1.92, 2.05, 2.08], "C9–Ni(s)": [2.01], "C11–Ni(s)": [1.92, 2.03, 2.04]}, "own_bonds_Å": {"C1–C2": 1.41, "C2–C4": 1.45, "C4–C5": 1.46, "C5–C7": 1.43, "C4–C9": 1.46, "C9–C11": 1.43}, "bader_charge_e": -1.22, "bader_charges_e": {"C1": -0.4, "C2": -0.09, "C4": -0.06, "C5": -0.09, "C7": -0.37, "C9": -0.09, "C11": -0.36}, "work_function_eV": {"clean": 5.33, "with_it": 4.39}, "d_band_centre_of_the_bonded_atoms_when_clean_eV": -1.46, "moment_of_the_cell_μB": {"clean": 41.45, "with_it": 38.39}, "largest_move_of_a_slab_atom_Å": 0.28, "wavenumbers_cm-1": "174 212 274 296 322 387 401 418 448 460 494 503 540 592 656 684 692 772 801 826 845 1031 1042 1119 1165 1169 1183 1273 1294 1346 1380 2695 2701 2998 3009 3037", "poses_and_their_eV_above_it_on_the_structures_mesh": [["C to 3 Ni (×3); C to 1 Ni (×4)", 0.0], ["C to 3 Ni (×3); C to 1 Ni (×4)", 0.05], ["C to 3 Ni (×3); C to 1 Ni (×3)", 0.06], ["C to 3 Ni (×3); C to 1 Ni (×4)", 0.1]], "structure_Å": "C1 0.00 0.00 1.24; C2 -0.04 -1.22 1.95; H3 -0.94 -1.59 2.46; C4 1.17 -2.03 1.98; C5 1.09 -3.47 2.12; H6 1.81 -3.95 2.79; C7 0.08 -4.26 1.49; H8 -0.04 -5.27 1.96; C9 2.46 -1.35 2.04; H10 3.23 -1.82 2.67; C11 2.66 -0.05 1.48; H12 3.49 0.54 1.97; Ni(s) -1.13 0.75 0.04; Ni(s) 0.12 -1.49 -0.02; Ni(s) 1.40 0.73 0.27; Ni(s) 1.46 -3.64 0.10; Ni(s) 0.16 -5.75 0.05; Ni(s) -1.11 -3.63 0.12; Ni(s) 2.72 -1.50 0.05; Ni(s) 3.89 0.69 0.05"}, "run_times": ["a search for a fragment's poses with the learned potential PET-MAD (76 atoms): 516 s on 16 vCPUs (AMD EPYC).", "relaxations with a learned potential, and not DFT (76 atoms): 27 s on one shared H100.", "rev-vdW-DF2 relaxation of a slab, 5 runs (64 to 76 atoms): 78 to 217 s each on 16 vCPUs (AMD EPYC, Intel Xeon).", "rev-vdW-DF2 single point on a slab, with a search for lower electronic states, 4 runs (64 to 76 atoms): 127 to 168 s each on 16 vCPUs (AMD EPYC, Intel Xeon).", "r²SCAN+rVV10 single point on a slab, with a search for lower electronic states, 2 runs (64 to 76 atoms): 492 to 550 s each on 16 vCPUs (AMD EPYC, Intel Xeon).", "optB88-vdW single point on a slab, with a search for lower electronic states, 2 runs (64 to 76 atoms): 150 to 158 s each on 16 vCPUs (AMD EPYC).", "RPBE single point on a slab, with a search for lower electronic states, 2 runs (64 to 76 atoms): 140 to 316 s each on 16 vCPUs (AMD EPYC, Intel Xeon).", "rev-vdW-DF2 force constants of an adsorbate by finite differences in the DFT code, 2 runs (76 atoms): 775 to 1,524 s each on 16 vCPUs (AMD EPYC, Intel Xeon)."]}